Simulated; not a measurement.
{"formula": "La3Zn3Ga8", "space_group": "C2/m", "property": "electric field gradients and quadrupole couplings", "method": {"name": "r²SCAN", "program": "dft", "known_error": "In our tests on 74 crystals, 83 quadrupole couplings of various elements lay typically 10% from the measured ones, and within 25% four times in five, though small ones can be far off."}, "notes": ["The gradients are for atoms at rest. Vzz is the tensor's principal value of largest size. A coupling is the size of eQVzz/h, for the isotope's tabulated quadrupole moment Q (Stone, IAEA, INDC(NDS)-0833, 2021). A site's number counts its element's sites in the structure's order."], "caution": "Some of these results are doubtful; see the notes after them.", "structure": {"cell": {"a": 16.342, "b": 4.393, "c": 9.818, "beta": 126.81}, "sites": [["La", "2a", 0, 0, 0], ["La", "4i", 0.3165, 0, 0.3183], ["Zn", "2c", 0, 0, 0.5], ["Zn", "4i", 0.3372, 0, 0.7028], ["Ga", "4i", 0.1464, 0, 0.4176], ["Ga", "4i", 0.1494, 0, 0.8761], ["Ga", "4i", 0.3425, 0, 0.9671], ["Ga", "4i", 0.5014, 0, 0.2879]], "relaxed_in": "r²SCAN", "starting_structure": "a calculated one from the Alexandria database"}, "values": {"sites": {"La1": {"Vzz_1e21_V_per_m2": -3.94, "asymmetry": 0.85, "isotope": "139La", "quadrupole_coupling_size_MHz": 19.6, "highest_NQR_line_MHz": 3.87}, "La2": {"Vzz_1e21_V_per_m2": 4.32, "asymmetry": 0.78, "isotope": "139La", "quadrupole_coupling_size_MHz": 21.5, "highest_NQR_line_MHz": 4.32}, "Zn1": {"Vzz_1e21_V_per_m2": -2.11, "asymmetry": 0.14, "isotope": "67Zn", "quadrupole_coupling_size_MHz": 6.22, "highest_NQR_line_MHz": 1.86}, "Zn2": {"Vzz_1e21_V_per_m2": -0.76, "asymmetry": 0.44, "isotope": "67Zn", "quadrupole_coupling_size_MHz": 2.23, "highest_NQR_line_MHz": 0.646}, "Ga1": {"Vzz_1e21_V_per_m2": -7.57, "asymmetry": 0.73, "Vzz_axis": "at 61° to its shortest bond (to Zn)", "isotope": "69Ga", "quadrupole_coupling_size_MHz": 31.3, "highest_NQR_line_MHz": 17.0}, "Ga2": {"Vzz_1e21_V_per_m2": -6.61, "asymmetry": 0.68, "Vzz_axis": "at 57° to its shortest bond (to Ga)", "isotope": "69Ga", "quadrupole_coupling_size_MHz": 27.3, "highest_NQR_line_MHz": 14.7}, "Ga3": {"Vzz_1e21_V_per_m2": 1.0, "asymmetry": 0.25, "Vzz_axis": "towards a neighbouring Ga", "isotope": "69Ga", "quadrupole_coupling_size_MHz": 4.14, "highest_NQR_line_MHz": 2.09}, "Ga4": {"Vzz_1e21_V_per_m2": -6.34, "asymmetry": 0.84, "Vzz_axis": "at 49° to its shortest bond (to Zn)", "isotope": "69Ga", "quadrupole_coupling_size_MHz": 26.2, "highest_NQR_line_MHz": 14.6}}}, "ground_state": {"method": "r²SCAN", "program": "dft", "energy_above_hull_meV_per_atom": 84, "magnetic_order": "none"}, "notes_on_the_results": {"notes": ["At Ga3, a coarser mesh of k-points changes the gradient by 9%.", "By Löwdin's projections, Ga1's p orbital along the axis of Vzz holds 0.99 electrons, and the two across it 0.79 each on average; Ga2's p orbital along the axis of Vzz holds 0.81 electrons, and the two across it 0.64 each on average; Ga4's p orbital along the axis of Vzz holds 0.92 electrons, and the two across it 0.68 each on average. These counts move charge from anions to cations, so they compare only between sites with like neighbours, and to about 0.03 electron. In our tests such counts followed large changes of a gradient, but not always those of about 10%.", "At La1, La2, Zn1 and Zn2, a coarser mesh of k-points may change the gradient by up to a quarter, or by 0.04 × 10²¹ V/m² where it is small.", "Where the asymmetry is near 1, Vzz's sign and axis say little."]}, "run_times": {"this_property": ["r²SCAN single point with electric field gradients, 2 runs (14 atoms): 16 s (324 k-points) and 47 s (675 k-points) on 16 vCPUs.", "r²SCAN single point (14 atoms, 324 k-points): 32 s on 16 vCPUs (AMD EPYC).", "Together these used 25 vCPU-minutes."]}}